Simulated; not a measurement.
{"fragment": "CH3O", "formula": "CH3O", "covered_by": "Me-amd*, 5 in the cell, or 3.1 a nm²", "abbreviations": {"Me-amd": "N,N'-dimethylacetamidinate, C4H9N2"}, "face": "Ru(0001)", "about": "Part of a network of reactions for the thermal atomic layer deposition of Ru on itself. The slab was cut from the crystal at rev-vdW-DF2's lattice (a = 2.711, c = 4.276 Å), and is 6.4 Å thick, with its lowest 50% of atoms held. In rev-vdW-DF2's tests of this slab with Cl, CO and an adatom, a finer k-mesh than the energies' moved an energy of adsorption by up to 0.01 eV (0.5%), a wider cell (where the site was the same) by 0.01 eV (0.6%), and more held layers by 0.07 eV (3.3%), where the percentages are of those energies' mean size.", "method": "Plane-wave PAW DFT in our DFT code. rev-vdW-DF2 made the structures and vibrations, from starts that learned potentials proposed, and r²SCAN+rVV10, optB88-vdW and RPBE are single points on those structures. optB88-vdW is close kin to rev-vdW-DF2, so their agreement shows little. RPBE has no dispersion, so it binds large fragments too weakly, to the slab and to each other. A star marks what is adsorbed. Energies are electronic, with no zero-point energy unless they say so. PET-MAD ran with D3 dispersion. The slab is Ru100, with its lowest 50 atoms held, in a cell of 1.59 nm² by 25 Å, with a dipole correction. Its k-mesh is 2×2 shifted for structures and 3×3 shifted for energies, which are extrapolated from a Gaussian smearing of 0.2 eV. Each energy had a search for lower electronic states. rev-vdW-DF2's also tested for a magnet, and the other methods have spin only where it found one. In a bond or a structure the slab's atoms are marked (s) and the layer's (l), and z is from the slab's highest atom under the layer alone. Atoms count as bonded within 1.22 times the sum of their covalent radii plus 0.1 Å, and hollows of different stacking aren't told apart. Wavenumbers are with the slab held still, so by the reduced mass the stretch of a bond to one of its atoms is too low, by up to about half where that atom is much the lighter. The layer is held still too, so the stretch of a heavy atom's bond to one of its light atoms can be several times too low. The layer's copies are spectators, and whatever the equation names is added to them. Every structure has that same count, which stay whole on the slab but are arranged anew, and its energy is taken against the layer alone, as its own search arranged it, which needn't be the lowest way. What is added can squeeze the spectators into the rest of a small cell, which can cost more than on a wide face at this coverage. Only a metal atom that is added, bare or in a complex, may bond to spectators, and not if one of its ligands is their like. Any other bond to one counts as another species, and so as another step. Whether such a layer would form, or last at a process's temperature, isn't tested here.", "the_layer_alone_in_rev-vdW-DF2": {"copies_by_their_bonds": {"N to 1 Ru (×2)": 3, "N to 1 Ru; N to 2 Ru": 2}}, "known_errors": ["Against 9 binding energies of H, O and small molecules on Ru, Rh and Ir, derived from measurements, the mean absolute error was 0.33 eV (29% of the mean size) in rev-vdW-DF2, 0.49 (43%) in r²SCAN+rVV10, 0.33 (29%) in optB88-vdW and 0.29 (25%) in RPBE. In rev-vdW-DF2, all of them were too strong. RPBE's error is mostly that of NH₃ and two alkanes, which it binds too weakly or not at all. In rev-vdW-DF2, 7 differences between them of over 0.2 eV (0.61 on average) were 25% off, and 100% had the right sign. So rev-vdW-DF2 missed our pass mark (0.2 eV and 25%, with differences under 50% off and 85% right in sign). Trends between faces are barely tested. No measured case had a halogen, a precursor or a large ligand, or was on Mo or a compound.", "That check is of clean faces. Among spectators only two values were checked, water's binding among O on Ru and CO's barrier to burning among O on Rh (with 0.44 of a layer, against the measured 0.5), and the mean absolute error was 0.18 eV (20% of the mean size) in rev-vdW-DF2, 0.33 (37%) in r²SCAN+rVV10, 0.18 (21%) in optB88-vdW and 0.27 (30%) in RPBE. These are too few for a pass.", "A lower arrangement may exist. A fragment that is no step's reactant has seldom had such a start.", "Of 161 random states and tops on covered faces, a search twice as long from another seed found one lower by over 0.1 eV for 29 (18%), by 1.12 eV at most, and only a higher one for 25. It found one for 1 of the 2 that had none.", "In 14 random cases with no spin in the narrower cells, VASP's r²SCAN+rVV10 gave the saddles' heights over their two ends within 0.008 eV of this program's on average (1.0% of their mean size), and 0.04 eV at worst."], "search": "The learned potential PET-MAD relaxed 73 starts, and then 32 changes to the lowest. Some were set aside, as a spectator broke up (1 start); it bonded to a spectator (1 start). Another learned potential relaxed the lowest again. DFT relaxed 4 of the proposed structures.", "reaction": "CH4(g) + H2O(g) → CH3O* + 1.5 H2(g)", "its_energy_eV": {"covered": {"rev-vdW-DF2": 1.08, "r²SCAN+rVV10": 0.96, "optB88-vdW": 1.01, "RPBE": 2.58, "range": "1.62 eV, 115% of their mean size (0.12 eV without RPBE)", "signs": "agree"}, "clean": {"rev-vdW-DF2": 0.34, "r²SCAN+rVV10": 0.32, "optB88-vdW": 0.28, "RPBE": 1.18}}, "rise_from_the_clean_face_eV": {"rev-vdW-DF2": 0.73, "r²SCAN+rVV10": 0.64, "optB88-vdW": 0.73, "RPBE": 1.4, "range": "0.76 eV, 87% of their mean size (0.09 eV without RPBE)", "signs": "agree"}, "in_rev-vdW-DF2": {"bonded": "O to 1 Ru", "bonded_on_the_clean_face": "O to 3 Ru", "bonds_to_the_slab_Å": {"O5–Ru(s)": [2.03]}, "own_bonds_Å": {"C1–H2": 1.11, "C1–H3": 1.11, "C1–H4": 1.15, "C1–O5": 1.37}, "bader_charge_e": -0.55, "bader_charges_e": {"C1": 0.58, "H2": -0.03, "H3": -0.02, "H4": -0.05, "O5": -1.04}, "work_function_eV": {"the_layer_alone": 2.63, "with_it": 2.59}, "wavenumbers_cm-1": "136 208 250 287 391 411 1017 1088 1118 1337 1395 1411 2391 2811 2879", "to_the_nearest_spectators_Å": ["O5–H(l) 2.32", "H3–H(l) 2.45", "H4–C(l) 2.49"], "structure_Å": "C1 0.00 0.00 2.52; H2 0.30 0.30 3.55; H3 -1.05 -0.34 2.55; H4 -0.03 0.99 1.94; O5 0.87 -0.93 2.01; Ru(s) 1.05 -1.11 -0.01; H(l) 1.34 -2.96 3.04; H(l) -2.73 1.30 1.85; C(l) 1.83 2.44 2.73"}, "notes": ["Some of the clean face's values are from a cell of another width."], "run_times": ["a search for a fragment's layers with the learned potential PET-MAD (220 atoms): 5,787 s on 16 vCPUs (AMD EPYC).", "anneals by molecular dynamics, and relaxations with a learned potential, and not DFT (175 atoms): 136 s on one shared H100.", "relaxations with a learned potential, and not DFT, 2 runs (175 to 180 atoms): 3 s each on one shared H100.", "rev-vdW-DF2 relaxation of a slab in our DFT code, 8 runs (175 to 180 atoms): 212 to 1,135 s each on 16 vCPUs (AMD EPYC, Intel Xeon).", "rev-vdW-DF2 single point on a slab in our DFT code, with a search for lower electronic states, 4 runs (175 to 180 atoms): 58 to 1,174 s each on 16 vCPUs (AMD EPYC, Intel Xeon).", "a search for a fragment's poses with the learned potential PET-MAD (105 atoms): 223 s on 16 vCPUs (Intel Xeon).", "a search for a fragment's poses among spectators with the learned potential PET-MAD (180 atoms): 1,227 s on 16 vCPUs (AMD EPYC).", "r²SCAN+rVV10 single point on a slab in our DFT code, with a search for lower electronic states, 2 runs (175 to 180 atoms): 311 to 427 s each on 16 vCPUs (AMD EPYC).", "optB88-vdW single point on a slab in our DFT code, with a search for lower electronic states, 2 runs (175 to 180 atoms): 117 to 150 s each on 16 vCPUs (AMD EPYC).", "RPBE single point on a slab in our DFT code, with a search for lower electronic states, 2 runs (175 to 180 atoms): 86 to 205 s each on 16 vCPUs (AMD EPYC, Intel Xeon).", "rev-vdW-DF2 force constants of an adsorbate by finite differences in our DFT code (180 atoms): 1,057 s on 16 vCPUs (AMD EPYC)."]}